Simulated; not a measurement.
{"formula": "Tl2CeP2S7", "space_group": "P2_1/c", "property": "relaxed structure and ground state", "method": {"name": "RPBE", "program": "dft", "in_general": "The crystal is relaxed with density functional theory in a plane-wave PAW code, using RPBE, a GGA functional, with spin. DFT starts from a learned potential's guess (PET-MAD or PET-OMat) where that lies near the starting structure, and from the starting structure too where the guess goes far. A few collinear magnetic orders are tried wherever a moment survives, and the relaxation keeps the starting symmetry unless such an order lowers it. All this is at 0 K, for perfectly ordered crystals, without zero-point energy, spin–orbit coupling, a Hubbard U or long-range dispersion forces.", "caveats": ["Spin–orbit coupling, which is left out, may narrow or close this gap. In our tests on 202 insulators with thallium, pooled over methods from PBE and r²SCAN to hybrids and G₀W₀, it took 0.15 eV off the gap in the median, and up to 1.0."]}, "notes": ["Ce's 4f electrons are in the valence. Functionals often place such levels poorly, and we haven't tested RPBE on them."], "caution": "Some of these results are doubtful; see the notes after them.", "values": {"volume_Å3_per_atom": 31.97, "density_g_per_cm3": 3.61, "formation_energy_eV_per_atom": -0.749, "band_gap_eV": 0.32, "least_direct_gap_eV": 0.32, "magnetic_order": "ferromagnetic", "net_spin_moment_μB_per_formula_unit": 1.0, "largest_atomic_spin_moment_μB": 0.98}, "structure": {"cell": {"a": 10.266, "b": 6.938, "c": 23.264, "beta": 112.15}, "sites": [["Tl", "4e", 0.2117, 0.0258, 0.3314], ["Tl", "4e", 0.2303, 0.5334, 0.5018], ["Ce", "4e", 0.3428, 0.0305, 0.6626], ["P", "4e", 0.0074, -0.0021, 0.4518], ["P", "4e", 0.4497, 0.5157, 0.329], ["S", "4e", 0.0899, 0.2514, 0.591], ["S", "4e", 0.1073, 0.7284, 0.0965], ["S", "4e", 0.2467, -0.0005, 0.7655], ["S", "4e", 0.2158, 0.0088, 0.4684], ["S", "4e", 0.4163, 0.0614, 0.2181], ["S", "4e", 0.4804, 0.7453, 0.3896], ["S", "4e", 0.5001, 0.2344, 0.8822]], "relaxed_in": "RPBE", "starting_structure": "a measured one from the Crystallography Open Database", "before_relaxation": {"space_group": "P2_1/c", "cell": {"a": 9.27, "b": 6.675, "c": 20.486, "beta": 108.41}, "sites": [["Tl", "4e", 0.1752, 0.008, 0.313], ["Tl", "4e", 0.2458, 0.5123, 0.4899], ["Ce", "4e", 0.3383, 0.0226, 0.6518], ["P", "4e", 0.0329, 0.0063, 0.4533], ["P", "4e", 0.4324, 0.5118, 0.3349], ["S", "4e", 0.0519, 0.2447, 0.6005], ["S", "4e", 0.0733, 0.7485, 0.0998], ["S", "4e", 0.2194, 0.0004, 0.7659], ["S", "4e", 0.2609, 0.0204, 0.4885], ["S", "4e", 0.4106, 0.0529, 0.2159], ["S", "4e", 0.4497, 0.7477, 0.3991], ["S", "4e", 0.4736, 0.238, 0.8943]]}}, "measured": ["The calculation began from the structure of COD 4000520 (McGuire et al., Chemistry of Materials, 2005, doi:10.1021/cm050412c)."], "notes_on_the_results": {"notes": ["Relaxed Tl₂CeP₂S₇: space group P2_1/c, 48 atoms in the primitive cell, 31.97 Å³ per atom, 3.61 g/cm³", "Neighbours: Tl1 has 4 S (3 at 3.17 to 3.23 and 1 at 3.71 Å) [TlS₄, all to one side, with angles of 58 to 121°; 2 more S at 3.95 to 4.02 Å]. Tl2 has 8 S at 3.35 to 3.97 Å [1 more S at 4.54 Å]. Ce has 7 S at 2.92 to 3.08 Å. P1 has 3 S (1 at 2.03, 1 at 2.05 and 1 at 2.06 Å) and 1 P at 2.30 Å. P2 has 4 S (1 at 2.05, 1 at 2.07 and 2 at 2.08 Å). S1 and S7 have 1 P at 2.06 to 2.08 Å, 1 Ce at 2.93 to 3.03 Å and 2 Tl at 3.21 to 3.53 Å. S2 and S6 have 1 P at 2.05 to 2.07 Å, 1 Ce at 2.94 to 2.97 Å and 2 Tl (1 at 3.23 to 3.36 and 1 at 3.65 to 3.97 Å). S3 has 1 P at 2.05 Å, 1 Ce at 2.92 Å and 1 Tl at 3.71 Å. S4 has 1 P at 2.03 Å and 3 Tl (1 at 3.17, 1 at 3.38 and 1 at 3.71 Å). S5 has 1 P at 2.08 Å and 2 Ce at 3.01 and 3.08 Å. The shortest Tl–P distance is 3.87 Å.", "DFT ends in this structure from a learned potential's guess, which lay near the starting structure.", "Formation energy: −0.749 eV per atom, from hcp Tl (space group P6_3/mmc), fcc Ce (space group Fm-3m), black P (space group Cmce; measured enthalpies usually start from red P or else from white P, which lies higher) and orthorhombic S₈ (space group Fddd).", "Magnetism: undecided, since the lowest states are too close to rank with confidence. One has opposed spins and no net moment, and the results here are for another, which is ferromagnetic, with a net moment of 1.00 μB per formula unit (μ₀M = 0.030 T). The moments within atomic spheres, whose radii are about 0.4 of each atom's shortest bond and so grow with it, are Ce 0.98 μB.", "This is the lowest state found from 20 collinear starts. On the structure relaxed from parallel spins, rougher runs with fewer k-points give the states these energies in meV per Ce, by the share of Ce–Ce pairs that are opposed: parallel, 0; none at 5.39 Å, none at 8.19 Å and all at 9.30 Å, 0.0; none at 5.39 Å, all at 8.19 Å and none at 9.30 Å, 0.0; none at 5.39 Å, all at 8.19 Å and all at 9.30 Å, +0.2; all at 5.39 Å, none at 8.19 Å and all at 9.30 Å, +0.3. With each relaxed and with the full k-points, the best other state lies within 0.1 meV per Ce of it. The list leaves out further states, from +0.4 up.", "Band gap (RPBE): 0.32 eV, direct, at Γ. Both edges belong to the majority spin. The valence bands are as high at the zone-boundary point k = (0.5, 0, 0), to within 0.01 eV. Spin–orbit coupling, which is left out, may narrow or close this gap. In our tests on 202 insulators with thallium, pooled over methods from PBE and r²SCAN to hybrids and G₀W₀, it took 0.15 eV off the gap in the median, and up to 1.0. Here k is in the reciprocal axes of the conventional cell."]}, "run_times": {"this_calculation": ["The learned potential PET-MAD, first guess at the structure, which DFT may not use (48 atoms): 18 s on 4 vCPUs (AMD EPYC).", "RPBE single point, 27 runs (spin-polarised): from 42 s (48 atoms, 8 k-points) to 20 min (48 atoms, 32 k-points, light settings) on 16 vCPUs, summing to 2.0 h.", "RPBE single point (48 atoms, 8 k-points, light settings): 26 s on 4 vCPUs (AMD EPYC).", "RPBE relaxation, 6 runs (spin-polarised): from 3.9 min (48 atoms, 30 k-points, 2 steps) to 50 min (48 atoms, 18 k-points, 22 steps) on 16 vCPUs, summing to 2.0 h.", "RPBE relaxation (48 atoms, 32 k-points, spin-polarised, 5 steps): 58 min on 32 vCPUs (AMD EPYC).", "RPBE relaxation, with its SCF unconverged (48 atoms, 32 k-points, spin-polarised): 17 min on 16 vCPUs (AMD EPYC).", "RPBE single point, with its SCF unconverged (48 atoms, 36 k-points, spin-polarised, light settings): 7.0 min on 16 vCPUs (AMD EPYC).", "RPBE single point with band energies, 2 runs (48 atoms, 32 k-points, spin-polarised): 6.4 min (bands at 32 k-points) and 7.1 min (bands at 40 k-points) on 16 vCPUs (Intel Xeon).", "Together these used 105 vCPU-hours."]}}